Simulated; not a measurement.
{"formula": "TeSO4", "space_group": "Cc", "property": "second-order optical susceptibility", "method": {"name": "r²SCAN perturbation theory to third order, for the electrons at low frequency with the ions held", "program": "The DFT code, with our own scripts for the figures over directions", "known_error": "In our tests on 17 crystals with gaps over 1.5 eV in r²SCAN, a main entry was typically 15% from the one measured with infrared light and at worst 3 times it, in NaNO₂, and small entries were far rougher."}, "notes": ["The response has local fields but no excitons, and keeps r²SCAN's own gap, which is about 3.5 eV on its k-mesh, though a mesh can miss the band edges.", "d is half of χ⁽²⁾, in Voigt's notation with x along a, y along b and z normal to both. Symmetry, and Kleinman's at low frequency, gives the entries that aren't listed, and all change sign in the inverted crystal.", "A powder's d is Kurtz and Perry's root mean square over orientations, which ignores phase matching. The largest d is a size, without its sign.", "Miller's ratio is the powder's d over the cube of the mean linear susceptibility.", "A direction in square brackets is a lattice vector's.", "The values leave out spin–orbit coupling.", "The remaining notes are on the crystal's structure and ground state.", "The gap in r²SCAN is typically 20 to 30% too narrow, by our tests.", "With spin–orbit coupling a gap in r²SCAN is usually too narrow, so it needn't be nearer the real one than the gap without."], "values": {"powder_d_pm_per_V": 5.69, "largest_d_with_pump_and_harmonic_polarised_alike_pm_per_V": 10.6, "light_polarised_for_that_d": "along [101]", "d_pm_per_V": {"d11": 5.8, "d32": 4.77, "d31": 3.82, "d13": 3.73, "d12": -0.3, "d33": 0.1}, "refractive_indices_for_light_polarised": {"at θ = 42° from z and φ = 180° from x": 1.82, "along b": 2.052, "at θ = 48° from z and φ = 0° from x": 2.085}, "miller_ratio_pm_per_V": 0.22}, "structure": {"cell": {"a": 7.761, "b": 12.311, "c": 4.414, "beta": 120.8}, "sites": [["Te", "4a", 0, 0.1126, 0], ["S", "4a", 0.0228, 0.3736, 0.2621], ["O", "4a", -0.0015, 0.2534, 0.3208], ["O", "4a", 0.2083, 0.368, 0.1815], ["O", "4a", 0.3569, 0.0963, 0.401], ["O", "4a", 0.4788, 0.451, 0.8715]], "relaxed_in": "r²SCAN", "starting_structure": "a calculated one from the Alexandria database"}, "ground_state": {"method": "r²SCAN", "program": "dft", "energy_above_hull_meV_per_atom": 90, "magnetic_order": "none"}, "run_times": {"this_property": ["r²SCAN DFPT Raman tensors and χ⁽²⁾ with their ground state (12 atoms, 36 k-points, 96-point k-mesh for the density and further k-points of its own for the field's response): 1.8 min on 16 vCPUs (AMD EPYC)."]}}